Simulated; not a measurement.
{"material": "amorphous Sb₂₃Te₃₉Se₃₈", "family": "infrared chalcogenide glasses", "design": {"base": "Se", "second": "Sb", "second_percent": 23, "third": "Te", "third_percent": 39, "fourth": null, "fourth_percent": 0}, "nominal_atomic_percent": {"Sb": 23.0, "Se": 38.0, "Te": 39.0}, "method": "One cell of this glass, which learned potentials quenched from the melt and DFT then relaxed. One cell's values scatter about the glass's. The melts were cooled under a load, which was chosen to bring six trial glasses near their measured densities. So fast a quench leaves more disorder than a real glass has, and the composition may really crystallise or unmix. VASP then calculated the cells in r²SCAN+rVV10 at one k-point, without spin. A cell counts as relaxed if no force is over 0.15 eV/Å. A learned potential proposes how the ions follow a strain or a field, and directions in which it slides are pinned. That can leave one cell's modulus a fifth too high. The moduli are Voigt's averages, an upper bound. Neighbours are counted within 0.4 Å of the sum of their covalent radii but not across four-membered rings, and their means are over the atoms. The mean bond length averages each kind of bond's median. The formation energy is from the elements' crystals and molecules, whose runs had their own cutoff and k-meshes, with no correction. The electrons' responses are plain r²SCAN's. The spectrum is of independent electrons on a finer mesh, with the empty bands raised by HSE06's shift. Tauc's line is fitted where α is 100,000 to 400,000 per cm. The index is at 1550 nm, from that spectrum alone. The index leaves out the defects' absorption, below the Tauc gap or under 0.25 eV in r²SCAN. A nearly gapless cell's index can be a fifth from the others'.", "check_against_measurements": {"summary": "Against measurements on chalcogenide films and glasses, this method's mean error, and its root-mean-square error in a change, were: density 3% low and 4% (32 cases, and 1 with no value); Young's modulus 14% low and 20% (32 cases); index 7% high and 11% (18 cases); dielectric constant κ 4% high and 24% (8 cases, and 2 with no value); Tauc gap 22% low and 29% (27 cases). Over amorphous materials of all sorts, they were 1% high and 2% for 50 bond lengths, and 1% high and 13% for 53 coordination numbers. Between like materials the Tauc gap did no better than predicting no change. There were too few cases to judge dielectric constant κ. No formation energy or thermal conductivity was compared.", "properties": {"density": {"bar": "met", "least_change_taken_as_resolved": "10%"}, "Young's modulus": {"bar": "missed, with an error in a change of 20%, against a bar of 13% and 44% for predicting no change", "least_change_taken_as_resolved": "22%"}, "refractive index": {"bar": "missed, with an error in a change of 11%, against a bar of 3.5% and 22% for predicting no change", "least_change_taken_as_resolved": "13%"}, "mean bond length": {"bar": "missed, with an error in a change of 2.7% among films, against a bar of 2% and 22% for predicting no change", "least_change_taken_as_resolved": "4%"}, "mean coordination number": {"bar": "missed, with an error in a change of 13% (15% among films), against a bar of 10% and 69% for predicting no change", "least_change_taken_as_resolved": "17%"}}, "failed": {"Tauc gap, between like materials": "an error in a change of 29%, against a bar of 9% and 24% for predicting no change"}}, "atoms_in_the_cell": {"Sb": 22, "Se": 37, "Te": 38}, "density_g_per_cm3": 5.515, "youngs_modulus_gpa": 20.077, "mean_coordination": 2.474, "mean_bond_length_angstrom": 2.715, "formation_energy_ev_per_atom": -0.053, "bulk_modulus_gpa": 17.136, "shear_modulus_gpa": 7.694, "failures": [], "structure_from_the_learned_potential": {"cubic_cell_side_angstrom": 14.532, "positions_angstrom": {"Sb": [[2.224, 5.203, 4.581], [4.148, 9.256, 13.606], [13.074, 3.19, 8.076], [1.741, 1.332, 8.419], [12.02, 10.395, 9.717], [1.728, 4.519, 10.899], [5.013, 11.68, 10.288], [0.466, 7.902, 10.154], [5.382, 1.341, 1.621], [0.972, 14.471, 12.222], [9.25, 11.413, 6.737], [2.592, 4.499, 0.921], [1.381, 11.783, 9.096], [6.122, 8.21, 2.046], [14.506, 10.364, 12.779], [8.378, 9.215, 10.687], [12.602, 11.036, 5.061], [8.887, 14.121, 2.777], [6.67, 12.199, 0.565], [4.464, 2.836, 12.466], [8.398, 1.089, 12.969], [0.008, 0.399, 4.938]], "Se": [[2.769, 13.981, 10.385], [5.351, 3.673, 0.441], [6.132, 10.551, 12.487], [8.091, 13.755, 5.961], [3.522, 6.332, 2.635], [5.692, 0.118, 13.845], [11.639, 12.249, 7.454], [3.781, 5.378, 12.307], [14.154, 1.919, 10.075], [3.506, 3.104, 9.664], [9.18, 13.208, 0.292], [10.229, 11.612, 11.435], [13.308, 5.959, 9.619], [12.838, 13.266, 3.747], [0.064, 13.801, 7.247], [7.369, 13.788, 11.375], [14.275, 9.447, 8.194], [6.963, 10.524, 8.934], [10.66, 0.947, 11.247], [4.349, 10.317, 1.484], [10.114, 8.742, 8.734], [5.747, 7.288, 14.184], [4.108, 4.361, 6.237], [5.629, 7.651, 5.916], [7.307, 2.918, 11.27], [7.86, 1.937, 2.181], [1.954, 2.271, 13.312], [13.905, 12.398, 10.788], [0.718, 3.214, 6.706], [6.517, 13.029, 3.059], [2.061, 6.286, 8.934], [12.397, 8.932, 12.012], [10.11, 11.145, 4.255], [8.136, 9.961, 1.624], [2.875, 10.09, 10.584], [14.397, 5.006, 1.329], [1.015, 8.144, 14.133]], "Te": [[7.668, 5.071, 4.741], [10.196, 2.683, 5.257], [5.659, 0.605, 8.819], [9.833, 4.426, 8.698], [2.332, 12.687, 13.969], [12.976, 9.618, 2.226], [12.783, 11.753, 0.138], [4.184, 11.818, 7.099], [5.715, 3.119, 4.708], [9.717, 9.669, 14.111], [11.798, 0.964, 6.758], [8.135, 1.081, 7.686], [1.902, 8.111, 5.985], [7.672, 6.091, 8.0], [12.318, 3.309, 12.682], [1.98, 10.954, 4.773], [4.117, 8.88, 7.661], [1.261, 9.676, 2.331], [0.449, 13.099, 1.467], [12.441, 5.946, 5.919], [8.122, 5.791, 2.023], [10.076, 3.595, 14.343], [13.975, 6.142, 13.677], [8.299, 5.013, 12.482], [2.437, 13.706, 3.806], [14.036, 7.378, 4.159], [11.673, 1.474, 2.0], [10.142, 6.95, 14.193], [10.364, 7.264, 2.76], [6.564, 6.798, 10.404], [9.933, 7.512, 5.517], [9.518, 13.576, 9.97], [13.583, 1.567, 0.059], [2.096, 2.724, 3.05], [4.109, 0.252, 6.535], [10.947, 5.816, 10.814], [7.425, 9.234, 5.004], [12.163, 3.837, 3.71]]}}, "structure_relaxed_by_dft": {"cubic_cell_side_angstrom": 14.653, "positions_angstrom": {"Sb": [[2.335, 4.913, 4.496], [4.005, 9.315, 13.965], [13.205, 3.259, 8.096], [1.691, 1.332, 8.509], [12.033, 10.313, 9.676], [1.78, 4.609, 11.137], [5.112, 11.803, 10.861], [0.316, 8.034, 10.459], [5.471, 1.275, 1.621], [0.916, 14.641, 12.379], [9.241, 11.59, 6.838], [3.028, 4.59, 0.772], [1.651, 11.918, 9.109], [6.158, 8.361, 2.216], [14.369, 10.566, 12.934], [8.356, 9.284, 10.685], [12.696, 11.224, 5.217], [9.025, 14.266, 2.737], [6.745, 12.171, 0.663], [4.62, 2.68, 12.157], [8.275, 0.91, 13.239], [14.6, 0.487, 5.042]], "Se": [[2.72, 14.169, 10.508], [5.456, 3.571, 0.346], [6.117, 10.299, 12.748], [8.209, 13.987, 6.008], [3.815, 6.178, 2.748], [5.675, 14.614, 13.975], [11.755, 12.306, 7.536], [4.035, 5.209, 12.39], [14.242, 1.927, 10.114], [3.504, 3.219, 9.673], [9.247, 13.295, 0.262], [10.581, 11.686, 11.375], [13.312, 6.183, 9.673], [12.919, 13.453, 3.821], [0.223, 13.857, 7.256], [7.542, 13.713, 11.515], [0.24, 9.487, 7.939], [6.94, 10.921, 9.188], [10.673, 0.96, 11.639], [4.388, 10.479, 1.612], [9.994, 8.87, 8.689], [5.624, 7.346, 14.515], [4.21, 4.038, 6.129], [5.638, 7.844, 5.969], [7.288, 2.855, 11.354], [7.986, 1.925, 2.011], [1.983, 2.207, 13.395], [14.142, 12.214, 10.963], [0.75, 3.257, 6.752], [6.648, 13.176, 3.097], [2.115, 6.532, 9.398], [12.261, 9.052, 12.2], [10.187, 11.194, 4.409], [8.261, 10.025, 1.683], [3.032, 10.182, 10.607], [14.359, 5.416, 1.637], [1.122, 7.019, 13.095]], "Te": [[7.815, 5.026, 4.729], [10.259, 2.687, 5.301], [5.687, 0.402, 8.908], [9.839, 4.49, 8.811], [2.233, 12.784, 14.11], [13.004, 9.807, 2.156], [12.759, 11.99, 0.216], [4.067, 12.023, 7.142], [5.949, 2.97, 4.603], [9.668, 9.734, 14.144], [11.981, 1.027, 6.748], [8.124, 1.12, 7.815], [1.833, 8.359, 6.287], [7.597, 6.037, 7.979], [12.569, 3.773, 12.768], [2.106, 11.195, 4.771], [4.288, 8.969, 7.849], [1.15, 9.79, 2.371], [0.426, 13.273, 1.571], [12.6, 5.871, 5.808], [8.166, 5.911, 2.023], [10.226, 3.463, 14.332], [13.584, 6.633, 14.318], [8.309, 4.968, 12.595], [2.428, 13.839, 3.734], [14.2, 7.64, 4.244], [11.767, 1.555, 1.747], [10.032, 7.014, 14.309], [10.451, 7.284, 2.812], [6.564, 6.999, 10.326], [10.148, 7.442, 5.567], [9.762, 13.831, 10.154], [14.007, 2.253, 0.059], [2.116, 2.698, 2.757], [4.129, 0.268, 6.623], [10.926, 5.939, 10.86], [7.545, 9.385, 5.109], [12.091, 3.848, 3.556]]}}, "run_times": ["melt and quench on a learned NEP in LAMMPS, and an anneal on PET-MAD-S 1.6, 6 runs (97 to 103 atoms): 754 to 1,338 s each on 4 vCPUs (AMD EPYC, Intel Xeon).", "r²SCAN+rVV10 relaxation in VASP, 6 runs (97 to 103 atoms): 641 to 3,173 s each on 16 vCPUs (AMD EPYC, Intel Xeon).", "r²SCAN response to a field in VASP (97 atoms): 1,533 s on 16 vCPUs (Intel Xeon).", "r²SCAN+rVV10 force constants in VASP (97 atoms): 506 s on 16 vCPUs (Intel Xeon).", "r²SCAN+rVV10 elastic constants in VASP, 6 runs (97 to 103 atoms): 828 to 1,763 s each on 16 vCPUs (AMD EPYC, Intel Xeon).", "HSE06 levels in VASP, 4 runs (97 to 103 atoms): 183 to 610 s each on 16 vCPUs (AMD EPYC, Intel Xeon).", "r²SCAN optical spectrum in VASP, 4 runs (97 to 103 atoms): 429 to 910 s each on 16 vCPUs (AMD EPYC, Intel Xeon).", "r²SCAN response to a field in VASP, with no result, 3 runs: 123 to 139 s each on 16 vCPUs (AMD EPYC, Intel Xeon)."]}